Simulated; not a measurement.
{"formula": "Sr2GaTaO6", "space_group": "C2/m", "property": "phonon spectrum", "method": {"name": "harmonic phonons by finite displacements in r²SCAN", "program": "The DFT code for the forces and phonopy 4.13 for the interpolation, with our own scripts for the force constants and sums", "known_error": "In our tests of r²SCAN on insulators without moments, the highest optical frequency at Γ, without any longitudinal shift, was typically 1.3% from the measured one (91 crystals) and the entropy at 298 K 1.2% (62), with nine in ten within about 6 and 4%, but one soft polar mode was 30% too low."}, "notes": ["The force constants are from frozen waves at 6 distinct wavevectors, on a superlattice that is at least 11 Å across.", "The LO–TO splitting is from Born charges and ε∞ found by perturbation theory with r²SCAN.", "The sums over the modes are given whether or not the crystal survives to each temperature, and leave out anharmonicity and thermal expansion.", "An instability between the calculated wavevectors could be missed, as could a weak one to a uniform strain.", "The Debye temperature is that of a Debye spectrum with the same mean frequency, and can lie far from the usual one, which rests on the sound waves.", "A negative frequency is an imaginary one.", "Wavevectors q are in the reciprocal axes of the conventional cell.", "The values leave out spin–orbit coupling.", "The remaining notes are on the crystal's structure and ground state.", "In a wide-gap oxide of Ti, V, Nb, Ta, Mo or W, the gap in r²SCAN is typically 0 to 15% below the measured edge of absorption, by our tests."], "caution": "Some of these results are doubtful; see the notes after them.", "structure": {"cell": {"a": 9.651, "b": 5.574, "c": 5.592, "beta": 125.39}, "sites": [["Sr", "4i", 0.2503, 0, 0.7515], ["Ga", "2a", 0, 0, 0], ["Ta", "2d", 0, 0.5, 0.5], ["O", "4i", 0.25, 0, 0.2885], ["O", "8j", 0.0197, 0.25, 0.7695]], "relaxed_in": "r²SCAN", "starting_structure": "a calculated one from the Alexandria database"}, "values": {"has_imaginary_modes": false, "highest_frequency_cm-1": 854, "optical_frequencies_at_gamma_cm-1": [33, 37, 127, 133, 134, 137, 137, 149, 154, 241, 242, 247, 256, 268, 281, 282, 286, 294, 432, 438, 443, 570, 570, 612, 616, 622, 854], "frequencies_at_zone_boundary_cm-1": {"q = (1, 0, 0)": [35, 93, 94, 106, 119, 127, 134, 140, 145, 172, 225, 230, 254, 261, 267, 290, 301, 309, 340, 355, 373, 387, 450, 467, 578, 601, 605, 610, 767, 823], "q = (0, 0, 1/2)": [76, 96, 103, 104, 115, 124, 142, 164, 164, 192, 195, 196, 203, 250, 265, 267, 269, 278, 355, 365, 388, 393, 455, 474, 507, 515, 647, 649, 791, 832], "q = (1, 0, 1/2)": [77, 89, 104, 106, 117, 122, 146, 159, 176, 194, 195, 195, 196, 250, 253, 269, 274, 278, 360, 364, 384, 395, 453, 476, 511, 513, 645, 652, 790, 832], "q = (1/2, 1/2, 0)": [81, 92, 105, 109, 117, 128, 147, 162, 173, 190, 192, 219, 222, 251, 254, 266, 266, 269, 362, 369, 389, 398, 445, 465, 510, 515, 649, 652, 790, 831], "q = (1/2, 1/2, 1/2)": [81, 92, 94, 106, 109, 120, 136, 138, 143, 184, 223, 234, 241, 262, 266, 298, 299, 307, 347, 350, 376, 377, 452, 467, 578, 604, 605, 608, 768, 822]}, "dispersion_cm-1": {"(ζ, 0, 0)": {"ζ = 0": [0, 0, 0, 33, 37, 127, 133, 134, 137, 149, 154, 155, 241, 247, 256, 268, 279, 281, 283, 294, 432, 438, 443, 456, 570, 570, 612, 622, 753, 854], "ζ = 1/2*": [-29, 75, 96, 118, 119, 121, 132, 135, 148, 160, 174, 208, 236, 257, 263, 274, 285, 294, 299, 314, 415, 426, 452, 453, 567, 571, 605, 611, 770, 843], "ζ = 1": [35, 93, 94, 106, 119, 127, 134, 140, 145, 172, 225, 230, 254, 261, 267, 290, 301, 309, 340, 355, 373, 387, 450, 467, 578, 601, 605, 610, 767, 823]}, "(0, ζ, 0)": {"ζ = 0": [0, 0, 0, 33, 37, 127, 134, 137, 137, 149, 154, 154, 242, 247, 255, 266, 280, 282, 286, 294, 432, 438, 443, 451, 570, 570, 616, 622, 751, 854], "ζ = 1/2*": [76, 86, 103, 114, 130, 136, 138, 159, 172, 173, 188, 203, 237, 242, 257, 273, 296, 301, 325, 329, 392, 414, 450, 460, 515, 573, 604, 661, 784, 832], "ζ = 1": [35, 93, 94, 106, 119, 127, 134, 140, 145, 172, 225, 230, 254, 261, 267, 290, 301, 309, 340, 355, 373, 387, 450, 467, 578, 601, 605, 610, 767, 823]}, "(0, 0, ζ)": {"ζ = 0": [0, 0, 0, 33, 37, 127, 133, 134, 137, 140, 154, 160, 241, 245, 256, 268, 279, 281, 284, 289, 432, 438, 443, 464, 570, 570, 612, 618, 756, 854], "ζ = 1/4*": [59, 61, 106, 111, 112, 122, 125, 131, 141, 147, 155, 182, 241, 256, 259, 272, 275, 279, 297, 315, 419, 426, 449, 469, 533, 540, 636, 637, 769, 847], "ζ = 1/2": [76, 96, 103, 104, 115, 124, 142, 164, 164, 192, 195, 196, 203, 250, 265, 267, 269, 278, 355, 365, 388, 393, 455, 474, 507, 515, 647, 649, 791, 832]}}, "density_of_states": {"bin_width_cm-1": 50, "percent_of_modes": [0, 7, 18, 10, 9, 13, 7, 5, 3, 6, 4, 3, 6, 0, 0, 3, 3, 0]}, "mean_frequency_cm-1": 320, "mean_frequency_by_element_cm-1": {"Sr": 130, "Ga": 240, "Ta": 191, "O": 418}, "debye_temperature_of_the_mean_frequency_K": 613, "widest_gap_cm-1": 90, "branch_groups": [{"branches": 24, "range_cm-1": [0, 476], "kinetic_energy_percent": {"O": 50, "Sr": 25, "Ga": 12, "Ta": 12}}, {"branches": 4, "range_cm-1": [507, 661], "kinetic_energy_percent": {"O": 98}}, {"branches": 1, "range_cm-1": [751, 792], "kinetic_energy_percent": {"O": 96}}, {"branches": 1, "range_cm-1": [815, 854], "kinetic_energy_percent": {"O": 99}}], "zero_point_energy_meV_per_atom": 59.5, "vibrational_free_energy_meV_per_atom": {"50 K": 59, "100 K": 57, "200 K": 46, "298 K": 27, "600 K": -69, "1000 K": -253}, "vibrational_entropy_J_per_K_mol_atoms": {"50 K": 1.5, "100 K": 6.0, "200 K": 15.1, "298 K": 22.4, "600 K": 37.7, "1000 K": 50.0}, "isochoric_heat_capacity_J_per_K_mol_atoms": {"50 K": 3.7, "100 K": 9.6, "200 K": 16.6, "298 K": 19.9, "600 K": 23.4, "1000 K": 24.3}, "isochoric_specific_heat_at_298_K_J_per_g_K": 0.382, "mean_on_site_force_constant_N_per_m": {"Sr": 104, "Ga": 265, "Ta": 538, "O": 203}, "rms_displacement_along_one_axis_at_298_K_Å": null, "rms_displacement_along_one_axis_at_0_K_Å": null, "rms_displacement_by_axis_at_298_K_Å": null}, "ground_state": {"method": "r²SCAN", "program": "dft", "energy_above_hull_meV_per_atom": 0, "magnetic_order": "none"}, "notes_on_the_results": {"notes": ["No mode is imaginary at the wavevectors that were calculated. Between them the interpolation dips to 33i cm⁻¹ in a few modes, which is probably its own error. Calculated directly at q = (2/5, 0, 0), where it gave 33i, the lowest mode is 23 cm⁻¹.", "The optical frequencies at Γ are without the shift of the longitudinal modes, which takes none above the highest.", "The zone's boundary is listed only where a wave doubles the cell. The softest mode there has 70% of its kinetic energy on O and 30% on Sr. O moves furthest.", "The displacements are unsettled and may be far off, and the sums at 50 to 200 K are less sure than the rest, since they rest on the longest waves, which the interpolation makes too soft.", "The dispersion's lines are in the reciprocal axes of the conventional cell, and run from Γ up to the wave that doubles the primitive cell. A point with * is interpolated, which is least sure for the lowest branches, and can make a real mode imaginary. At ζ = 0 the longitudinal modes have their shift for that direction. Here the interpolation may well make the lowest modes too soft."]}, "run_times": {"this_property": ["r²SCAN single point, 86 runs: from 11 s (10 atoms, 100 k-points) to 27 s (20 atoms, 32 k-points) on 4 vCPUs (Intel Xeon), summing to 29 min.", "r²SCAN single point, 10 runs (50 atoms, 20 k-points): 14 to 30 s each on 16 vCPUs, summing to 3.1 min.", "r²SCAN DFPT permittivity and Born charges with their ground state (10 atoms, 4×4×4 k-mesh, further k-points of its own for the field's response): 13 s on 16 vCPUs (Intel Xeon).", "phonopy, phonon spectrum and thermal properties from given force constants (10 atoms): 5 s on 4 vCPUs (AMD EPYC).", "phonopy, phonon density of states from given force constants (10 atoms): 3 s on 4 vCPUs (AMD EPYC).", "phonopy, phonon dispersion from given force constants (10 atoms): 1 s on 4 vCPUs (AMD EPYC).", "Together these used 2.8 vCPU-hours."]}}